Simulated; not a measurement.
{"formula": "KMgF3", "space_group": "Pm-3m", "property": "the optical frequencies, with the atoms that move in each", "method": {"name": "lattice dynamics at Γ, starting from the crystal as relaxed in r²SCAN+rVV10", "program": "our DFT code", "run_in": "r²SCAN+rVV10", "as_run": ["Our DFT code calculated the vibrations at Γ from displacements in r²SCAN+rVV10, for the relaxed crystal."], "in_general": "The harmonic frequencies at the zone centre of the primitive cell are calculated in the ground state's own method and magnetic order, for a metal or an insulator. They leave out the longitudinal shift, anharmonicity and the rest of the zone, so they can't show that a crystal is stable. Against 15 or more crystals' measurements, r²SCAN's and HSE06's highest frequency was typically 2 or 3% off, more if soft. Our DFT code gives the force constants, or VASP the forces on displaced atoms, from which our own scripts take them. The scripts impose the crystal's symmetry and the acoustic sum rule, and find the modes."}, "notes": ["Our DFT code calculated the vibrations at Γ from displacements in r²SCAN+rVV10, for the relaxed crystal."], "values": {"lowest_optical_vibration_at_Γ_in_cm⁻¹": 165, "highest_vibration_at_Γ_without_the_longitudinal_shift_in_cm⁻¹": 491}, "structure": {"cell": {"a": 3.962}, "sites": [["K", "1a", 0, 0, 0], ["Mg", "1b", 0.5, 0.5, 0.5], ["F", "3c", 0, 0.5, 0.5]], "relaxed_in": "r²SCAN+rVV10", "starting_structure": "a measured one from the Crystallography Open Database"}, "notes_on_the_results": {"notes": ["Optical vibrations at Γ in cm⁻¹, each with the element that has the largest share of its kinetic energy: 165 (×3, 67% K), 198 (×3, 100% F), 294 (×3, 57% F), 491 (×3, 69% F). In a polar crystal these are the transverse frequencies.", "Each element's frequency in cm⁻¹, if one of its atoms moved in every primitive cell, all in step, with the other atoms held, as a root mean square over sites and directions: K 137, Mg 337 and F 295. That leaves out the forces between an atom and its own copies, the nearest 4.0 Å away, so an atom that moved alone could be far faster. The root mean square of all the frequencies at Γ, with the three acoustic ones as zero, is 281 cm⁻¹."]}, "run_times": {"this_calculation": ["Our DFT code, r²SCAN+rVV10 finite-difference Γ-point phonons with their ground state (5 atoms, 128 k-points): 87 s on 4 vCPUs (AMD EPYC)."]}}